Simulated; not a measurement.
{"formula": "RbLaSe2", "space_group": "R-3m", "property": "Bader charges", "method": {"name": "r²SCAN+rVV10, with Bader's analysis of the density", "program": "our DFT code", "known_error": "In our tests on over 100 crystals, our DFT code's and VASP's mean charges of an element differed by 0.01 e in the median, and by about 0.3 e at most, in perchlorates, where our DFT code's match a calculation with all the electrons."}, "notes": ["A Bader charge is not an oxidation state: in a salt it's usually smaller, and in an alloy it also counts how the atoms share the space.", "Our own script averages the atoms' charges, and gives any maximum of the density on a bond between two like atoms of a non-metal or metalloid to those atoms.", "The remaining notes are on the crystal's structure and ground state.", "The gap in r²SCAN+rVV10 is typically 20 to 30% too narrow, by our tests."], "structure": {"cell": {"a": 4.44, "c": 23.639}, "sites": [["Rb", "3a", 0, 0, 0], ["La", "3b", 0, 0, 0.5], ["Se", "6c", 0, 0, 0.235]], "relaxed_in": "r²SCAN+rVV10", "starting_structure": "a measured one from the Crystallography Open Database"}, "values": {"mean_charges_e": {"Rb": 0.79, "La": 1.86, "Se": -1.33}, "mean_basin_volumes_Å3": {"Rb": 29.2, "La": 22.5, "Se": 41.5}}, "ground_state": {"method": "r²SCAN+rVV10", "program": "our DFT code", "energy_above_hull_meV_per_atom": 0, "magnetic_order": "none"}, "run_times": {"this_property": ["Our DFT code, r²SCAN+rVV10 single point with Bader charges (4 atoms, 338 k-points): 9 s on 4 vCPUs (AMD EPYC)."]}}